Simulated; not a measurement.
{"formula": "Ca3Al3NbSi2O14", "space_group": "P321", "property": "point defect", "of": {"defect": "Mg on Al's site"}, "method": {"name": "HSE06 supercell at one k-point, with the atoms held where r²SCAN left them after a search in PBEsol, and corrected for its size", "program": "VASP 6.6.1, with our DFT code for the band gap and the permittivities, and pydefect 0.10.1 for the correction", "known_error": "Only two deep acceptors' levels were checked, which were 0.06 and 0.13 eV deeper than measured; it binds localised holes less deeply than our study in r²SCAN, by up to 2 eV in the widest gaps."}, "notes": ["Charges from +3 to −1 were calculated, in a supercell of 69 atoms whose images lie 9.4 Å apart. There, at one mean-value k-point, away from Γ, VASP relaxed 19 defect structures with PBEsol, and then, with r²SCAN, the best at each charge that the defect held. A relaxation stops, often at its first step in the second functional, once it is predicted to gain under 4 meV more in the first or 8 meV in the second, and that gain is counted. One that runs out of steps may have up to 50 meV left. The size correction (after Kumagai and Oba) uses a static permittivity of 14.0 to 17.0 by axis.", "VASP then ran HSE06 on six of the defect's structures and on the perfect cell, with the atoms held. Those are the states that were stable in r²SCAN or might become so, and the hybrid hasn't tested any other charge. The valence-band top is the perfect cell's highest level, moved by r²SCAN's step from its k-point to the true top, and the gap of 5.6 eV is HSE06's by our DFT code.", "This Mg has no valence electron left to give once the defect's charge is −1, so at +1 and +3 the further holes are on the host's atoms. Only the nearest neighbours are listed, so longer bonds may be left out.", "The remaining notes are on the crystal's structure and ground state.", "In a wide-gap oxide of Ti, V, Nb, Ta, Mo or W, the gap in r²SCAN is typically 0 to 15% below the measured edge of absorption, by our tests."], "caution": "Some of these results are doubtful; see the notes after them.", "structure": {"cell": {"a": 8.011, "c": 4.911}, "sites": [["Ca", "3e", 0.4232, 0, 0], ["Al", "3f", 0.7435, 0, 0.5], ["Nb", "1a", 0, 0, 0], ["Si", "2d", "1/3", "2/3", 0.4558], ["O", "2d", "1/3", "2/3", 0.7812], ["O", "6g", 0.0905, 0.2269, 0.7579], ["O", "6g", 0.155, 0.6835, 0.3197]], "relaxed_in": "r²SCAN", "starting_structure": "a calculated one from the Materials Cloud three-dimensional crystals database, as copied in the data set Massive Atomic Diversity"}, "values": {"host_band_gap_eV": 5.59, "stable_charges": [3, 1, -1], "transition_levels": [{"charges": "+3/+1", "above_valence_band_eV": 0.41, "below_conduction_band_eV": 5.18}, {"charges": "+1/-1", "above_valence_band_eV": 0.8, "below_conduction_band_eV": 4.79}]}, "ground_state": {"method": "r²SCAN", "program": "our DFT code", "energy_above_hull_meV_per_atom": 17, "magnetic_order": "none"}, "notes_on_the_results": {"notes": ["As the Fermi level rises through the gap, the defect's charge goes from +3 to +1, then −1. (+3/+1) lies 0.41 eV above the valence-band top and 5.18 eV below the conduction-band bottom. It takes more than one electron at once (negative U), and there the charge +2 lies 0.29 eV higher. (+1/−1) lies 0.80 eV above the valence-band top and 4.79 eV below the conduction-band bottom. It takes more than one electron at once (negative U), and there the charge 0 lies 0.12 eV higher.", "Counting from the valence-band top, the study from r²SCAN's energies, in the same gap, has (+3/0) unsettled at 0.26 eV; (0/−1) at 1.43 eV. That study's energy at a charge of 0 isn't plain r²SCAN's, whose self-interaction tends to spread a carrier. The trapped hole's energy is taken from its orbital, as calculated in the same structure without that carrier.", "At a charge of −1, it has 4 O at 1.93 Å, where Al had 4 O at 1.77 Å. At a charge of +1, it has 5 O at 1.94 to 2.22 Å, where Al had 4 O at 1.77 Å, and lies 0.3 Å off the site, and one O atom has moved 1.4 Å off its site, and two O have formed a bond of 1.50 Å. At a charge of +3, it has 5 O at 1.86 to 2.16 Å, where Al had 4 O at 1.77 Å (of which 1 O is now 2.71 Å away), and lies 0.9 Å off the site, and one O atom has moved 1.5 Å off its site, and two O have formed a bond of 1.44 Å.", "At a charge of +3, HSE06 leaves a force of 1.2 eV/Å, net of any in the perfect cell, on an atom, so that state might gain up to some tenths of an eV by relaxing. With self-interaction taken out, the study in r²SCAN traps a hole 1.43 eV from the valence-band top, at a charge of 0. Methods can differ by half an eV or more on such a carrier, even on one structure.", "In the study in r²SCAN, the last hole at a charge of +3 is bound hardly more deeply, if at all, than one that traps itself in the perfect crystal, which gains 1.19 eV with its self-interaction avoided. So it may belong or pass to the host, and that charge may not be stable. In such a compound of Nb, HSE06's gap may be too wide as well as too narrow, and the levels' depths err with it."]}, "run_times": {"this_property": ["Our DFT code, r²SCAN single point (23 atoms, 36 k-points): 12 s on 4 vCPUs (AMD EPYC).", "Our DFT code, HSE06 single point with band energies (23 atoms, 36 k-points, bands at 5 k-points): 79 s on 16 vCPUs (AMD EPYC).", "Our DFT code, r²SCAN single point with band energies (23 atoms, 72 k-points, bands at 4 k-points): 16 s on 4 vCPUs (AMD EPYC).", "Our DFT code, r²SCAN DFPT Γ-point phonons, permittivity and Born charges with their ground state (23 atoms, 36 k-points, further k-points of its own for the field's response): 42 s on 16 vCPUs (AMD EPYC).", "pydefect, finite-size charge corrections, 31 runs: 2 to 3 s each on 4 vCPUs, summing to 71 s.", "Its runs, timed or not, include those on the perfect crystal, and the semilocal search for the defect's structures."]}}